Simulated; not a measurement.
{"formula": "Cu2MnIn", "space_group": "Fm-3m", "property": "the formation energy and the cohesive energy", "method": {"name": "the RPA on formation and cohesion, starting from the crystal as relaxed in r²SCAN", "program": "VASP 6.6.1", "as_run": ["VASP calculated the energy by the RPA, with exact exchange, on r²SCAN's orbitals, for the structure that r²SCAN relaxed, and moved no atom."], "by_quantity": ["formation energy: RPA; from α-Mn and fcc In", "cohesive energy: RPA"], "in_general": "Exact exchange plus correlation in the random-phase approximation (RPA), on r²SCAN's orbitals, for the relaxed crystal, its elements and most free atoms, without vibrations. It takes metals and magnets. In our tests it missed 41 measured formation enthalpies by 0.05 eV per atom on average, and r²SCAN by 0.07. Twelve light insulators' cohesive energies were 0.1 to 0.4 eV per atom below the measurements in Goldzak et al. (2022). VASP gives the exchange and correlation energies. In a second check, our DFT code repeats them for the crystal and most elements, but no free atom. Our own scripts combine and extrapolate runs with several cutoffs, k-meshes, boxes and frozen cores.", "caveats": ["In our two tests on magnetic alloys the RPA was no surer than r²SCAN: both came within 0.02 eV per atom of CoPt's measured formation enthalpy, and bound FePt about 0.1 too strongly.", "The error is judged from the changes with the k-mesh and from tests against a second program. The cohesive energy's error also has an allowance for the free atoms, which is largest, and partly a guess, for an open d shell. Both errors leave out the RPA's own error.", "The RPA's orbitals, r²SCAN's and not PBEsol's, were chosen here partly because they matched measured energies and volumes slightly better, in tests that may have included this crystal."]}, "notes": ["VASP calculated the energy by the RPA, with exact exchange, on r²SCAN's orbitals, for the structure that r²SCAN relaxed, and moved no atom.", "In our two tests on magnetic alloys the RPA was no surer than r²SCAN: both came within 0.02 eV per atom of CoPt's measured formation enthalpy, and bound FePt about 0.1 too strongly.", "Each code has its own such shift, which cancels in a formation energy as far as the atoms keep their elements' moments.", "The error is judged from the changes with the k-mesh and from tests against a second program. The cohesive energy's error also has an allowance for the free atoms, which is largest, and partly a guess, for an open d shell. Both errors leave out the RPA's own error. The calculations went as far as 125 k-points for Cu₂MnIn."], "values": {"formation_energy_by_the_RPA_in_eV_per_atom": "-0.06 (from α-Mn and fcc In)", "cohesive_energy_by_the_RPA_in_eV_per_atom": 2.92}, "structure": {"cell": {"a": 6.171}, "sites": [["Cu", "8c", 0.25, 0.25, 0.25], ["Mn", "4a", 0, 0, 0], ["In", "4b", 0.5, 0.5, 0.5]], "relaxed_in": "r²SCAN", "starting_structure": "a measured one from the Crystallography Open Database"}, "notes_on_the_results": {"notes": ["Formation energy by the RPA: −0.06 ± 0.04 eV per atom, from fcc Cu (space group Fm-3m), α-Mn (space group I-43m) and fcc In (space group Fm-3m), whose energies were found beforehand. That form of Mn is over our size limit for this set-up of the RPA, so its energy is taken as that of antiferromagnetic γ-Mn (space group I4/mmm), less the 64 meV per atom by which PBE puts that above it. r²SCAN makes the moments of metallic Mn too large, so the magnetic part of its energy is the RPA's on PBEsol's orbitals, which in VASP lowers the metal's energy by 0.03 eV for each Mn atom. Solid Cu and In are as r²SCAN+rVV10 relaxed them, and Mn as PBE did.", "r²SCAN itself gives a formation energy of −0.055 eV per atom, from antiferromagnetic δ-Mn (space group Im-3m, lower in r²SCAN than its usual form) and tetragonal In (space group I4/mmm).", "Cohesive energy by the RPA: 2.92 ± 0.08 eV per atom, from free atoms, without zero-point motion. For comparison, it gives 3.26 for fcc Cu, 2.46 for α-Mn and 2.47 for fcc In, in eV per atom.", "r²SCAN itself gives a cohesive energy of 3.41 eV per atom. All of these leave out spin–orbit coupling, which lowers a free atom of In, whose shell is open. That alone would make a measured cohesive energy lower, by up to about 0.05 eV per atom.", "Cu₂MnIn was run with spin, in the magnetic order that it was relaxed in, and r²SCAN's orbitals give it up to 3.9 μB on an atom.", "The energy of Cu₂MnIn is lowered by an estimated 0.01 eV per atom, in step with its pure elements' when their magnetism is taken from PBEsol's orbitals, which give truer moments."], "on_the_method": {"uncertainty_of_the_calculation": {"formation energy": "0.04 eV per atom", "cohesive energy": "0.08 eV per atom"}}}, "run_times": {"this_calculation": ["Choice of k-meshes: 1 s on 4 vCPUs (AMD EPYC).", "VASP, r²SCAN ground state, 2 runs (4 atoms, spin-polarised): 26 s (3×3×3 k-mesh) and 6.2 min (18×18×18 k-mesh) on 16 vCPUs.", "VASP, RPA@r²SCAN total energy with its ground state (4 atoms, 3×3×3 k-mesh, 540 eV cutoff, all bands, 360 eV response cutoff, spin-polarised): 25 min on 32 vCPUs (Intel Xeon).", "VASP, EXX@r²SCAN energy with its ground state, 2 runs (4 atoms, 3×3×3 k-mesh, spin-polarised): 37 to 42 s each on 16 vCPUs.", "VASP, RPA@r²SCAN total energy at reduced cutoffs with its ground state, 2 runs (4 atoms, 400 eV cutoff, bands to 220 eV, 150 eV response cutoff, spin-polarised): 3.4 min (3×3×3 k-mesh) and 12 min (4×4×4 k-mesh) on 16 vCPUs (AMD EPYC).", "VASP, RPA@r²SCAN total energy at reduced cutoffs with its ground state (4 atoms, 5×5×5 k-mesh, 400 eV cutoff, bands to 220 eV, 150 eV response cutoff, spin-polarised): 14 min on 32 vCPUs (Intel Xeon).", "Together these used 27 vCPU-hours."]}}